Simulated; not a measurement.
{"formula": "SrGe2As2", "space_group": "P4_2mc", "property": "band gap under pressure", "method": {"name": "r²SCAN+rVV10, from cells of slightly less and more volume with the shape and atoms relaxed, at 0 K", "program": "dft", "known_error": "In our tests of r²SCAN on nine mostly stiff crystals without moments, the gap's dE/d ln V was on average 1.0 eV from the measured one and its dE/dP 7 meV per GPa, though a soft crystal's error per GPa can be many times that."}, "caution": "The crystal's structure or ground state is in some doubt; see the notes after the results.", "values": {"gap_slope_with_pressure_meV_per_GPa": -22.3, "gap_slope_with_log_volume_eV": 1.19, "least_direct_gap_slope_with_log_volume_eV": 3.34, "hydrostatic_bulk_modulus_GPa": 53.3}, "structure": {"cell": {"a": 7.699, "c": 8.442}, "sites": [["Sr", "2a", 0, 0, 0], ["Sr", "2c", 0, 0.5, 0.0228], ["Ge", "4e", 0.1624, 0.5, 0.6095], ["Ge", "4e", 0.3331, 0.5, 0.365], ["As", "8f", 0.2264, 0.239, 0.7567]], "relaxed_in": "r²SCAN+rVV10", "starting_structure": "a guess, made by putting other elements into another crystal's structure, and relaxing or resizing it with learned potentials"}, "ground_state": {"method": "r²SCAN+rVV10", "program": "dft", "energy_above_hull_meV_per_atom": 28, "band_gap_eV": 0.22, "magnetic_order": "none"}, "notes_on_the_results": {"notes": ["With 1% less and more volume (steps of 0.01 in ln V), and the shape and atoms relaxed, the pressure changes by +0.54 and −0.52 GPa, which is a bulk modulus of 53.3 GPa. Each 1% of volume changes a by 0.31% and c by 0.38%.", "The r²SCAN+rVV10 gap changes by −12 meV when squeezed and by +11 meV when stretched, so dE/d ln V is 1.19 eV and dE/dP is −22.3 meV per GPa.", "The least direct gap changes by −34 meV when squeezed and by +33 meV when stretched, so its dE/d ln V is 3.34 eV and its dE/dP is −62.5 meV per GPa.", "The remaining notes are on the crystal's structure and ground state.", "In r²SCAN+rVV10, a gap as narrow as this crystal's is often half the real one, or less."]}, "run_times": {"this_property": ["r²SCAN+rVV10 relaxation in a fixed cell, 5 runs (20 atoms, 5×5×5 k-mesh): from 20 s (1 step) to 71 s (5 steps) on 16 vCPUs (AMD EPYC), summing to 3.2 min.", "r²SCAN+rVV10 single point with band energies, 3 runs (20 atoms, 48 k-points, bands at 55 k-points): 27 to 30 s each on 16 vCPUs (AMD EPYC), summing to 86 s.", "Together these used 74 vCPU-minutes."]}}